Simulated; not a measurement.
{"formula": "Sr7In3N2", "space_group": "Cmmm", "property": "Bader charges", "method": {"name": "r²SCAN, with Bader's analysis of the density", "program": "our DFT code", "known_error": "In our tests on over 100 crystals, our DFT code's and VASP's mean charges of an element differed by 0.01 e in the median, and by about 0.3 e at most, in perchlorates, where our DFT code's match a calculation with all the electrons."}, "notes": ["Sites are numbered by element in the order of the structure's list, and are given only where an element's atoms differ by 0.05 e or more.", "A Bader charge is not an oxidation state: in a salt it's usually smaller, and in an alloy it also counts how the atoms share the space.", "Our own script averages the atoms' charges, and gives any maximum of the density on a bond between two like atoms of a non-metal or metalloid to those atoms."], "caution": "Some of these results are doubtful; see the notes after them.", "values": {"mean_charges_e": null}, "structure": {"cell": {"a": 5.222, "b": 26.263, "c": 5.244}, "sites": [["Sr", "2a", 0, 0, 0], ["Sr", "4i", 0, 0.1978, 0], ["Sr", "4i", 0, 0.398, 0], ["Sr", "4j", 0, 0.1005, 0.5], ["In", "2c", 0.5, 0, 0.5], ["In", "4j", 0, 0.2879, 0.5], ["N", "4i", 0, 0.1035, 0]], "relaxed_in": "r²SCAN", "starting_structure": "a calculated one, made by putting other elements into a structure from the Materials Project or the Crystallography Open Database and relaxing it with the learned potential PET-OMat"}, "ground_state": {"method": "r²SCAN", "program": "our DFT code", "energy_above_hull_meV_per_atom": 19, "magnetic_order": "antiferromagnetic"}, "notes_on_the_results": {"notes": ["A run for this analysis departs from the ground state's: a moment differs by 0.22 μB. So one of the two isn't converged, or they are in different states. For that reason its figures, which follow, don't count as the crystal's values.", "Bader charges, in e, as each element's mean: Sr +1.30, In −1.67 and N −2.04.", "Where an element's atoms differ, their charges by site are: In1 −2.13 and In2 −1.44.", "The atoms' regions have mean volumes, in Å³, of: Sr 22.0, In 54.1 and N 21.9.", "The remaining notes are on the crystal's structure and ground state.", "DFT often gives a metal weak moments that the real one lacks, so this one's may not be real.", "Against the structure on which the magnetic orders were first compared, the lowest one's relaxation shifts atoms by up to 0.05 Å."]}, "run_times": {"this_property": ["Our DFT code, r²SCAN single point with Bader charges, 2 runs (24 atoms, 120 k-points, spin-polarised): 1.7 to 2.5 min each on 16 vCPUs (AMD EPYC)."]}}